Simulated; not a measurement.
{"material": "amorphous La₀.₆Al₀.₄O₀.₉₁N₀.₃₉ on 4H-SiC", "family": "amorphous insulators on GaN and silicon carbide", "design": {"channel": "4H-SiC", "host": "La", "guest": "Al", "share": 0.4, "nitrogen": 0.3}, "what": "one cell of amorphous La₀.₆Al₀.₄O₀.₉₁N₀.₃₉", "formula": "Al18La27N17O42", "method": "Quenched from the melt with the learned potential PET-MAD, which also gave the vibrations, and relaxed with its cell in r²SCAN (our DFT code). The gap with vibrations is from one snapshot, so its difference from the gap at rest is noisy. A gap is at Γ. It passes over one filled level for every 20 anions, and up to as many empty ones that are spread over fewer than ten atoms. The optical permittivity is from r²SCAN in VASP.", "check_against_measurements": {"summary": "Barriers for holes were compared with 18 photoemission values from three groups, mostly of simple oxides on GaN. A change of insulator within one group's values was 0.63 eV off, against 1.03 eV for predicting no change, but among the metal oxides alone it was hardly better than predicting no change. Barriers for electrons failed the same check (1.6 eV off, no better than no change), and oxynitrides, the interface's own dipole and the other properties are unchecked.", "properties": {"barrier for holes": {"bar": "missed, with an error in a change of 0.63 eV, where 0.5 was allowed and predicting no change gives 1.03", "least_change_taken_as_resolved": "0.65 eV"}}, "failed": {"barrier for electrons": "an error in a change of 1.63 eV, against a bar of 0.50 and 1.60 for predicting no change"}}, "known_limit": "Against 12 measured cases on GaN and SiC, ten of this method's conduction edges were within about 0.8 eV, as often high as low. MgO's was about 3 eV too low, and that of an oxide of Al and Ti 1.5 eV too high. So a change in the barrier for electrons between insulators was no better than predicting none.", "caveats": ["By our own rule, a cell is partly crystallised if its cations' strongest Bragg peak is over half a perfect crystal's. Glassy ones have 0.15 to 0.4 of it, and some lie between.", "The hybrid's gaps of these glasses can miss those of real films by about 2 eV either way. Silica's is 9.9 eV against a measured 8.9 (Afanas'ev and Stesmans, 2000), and MgO's barriers on GaN are 2.3 eV for holes and 0.1 for electrons, against a measured 1.2 and 2.8 (Supardan and colleagues, 2019)."], "quench_ps": 13.8, "partly_crystallised": false, "density_g_cm3": 5.194, "optical_permittivity_zz": 4.428, "gap_ev": {"r2scan": 2.639, "hse06": 3.4, "dielectric_dependent_pbe0": 3.945, "dielectric_dependent_pbe0_with_vibrations": 3.909}, "cations": {"Al": {"anions_around": 4.0, "median_bond_angstrom": 1.825}, "La": {"anions_around": 6.037, "median_bond_angstrom": 2.486}}, "largest_force_left_ev_angstrom": 0.043, "structure_from_learned_potential": {"lattice_angstrom": [[11.803, 0.0, 0.0], [0.0, 11.803, 0.0], [0.0, 0.0, 11.803]], "sites_fractional": [["O", 0.6424, 0.9391, 0.335], ["Al", 0.8341, 0.5987, 0.5636], ["Al", 0.9124, 0.3762, 0.7178], ["Al", 0.3594, 0.8656, 0.0473], ["La", 0.1273, 0.9554, 0.8731], ["O", 0.8808, 0.8907, 0.3037], ["La", 0.6248, 0.7932, 0.1779], ["Al", 0.5352, 0.2894, 0.1651], ["Al", 0.0384, 0.1954, 0.0659], ["La", 0.3663, 0.5687, 0.2015], ["O", 0.838, 0.6124, 0.4162], ["N", 0.9862, 0.722, 0.0723], ["Al", 0.3248, 0.3209, 0.9777], ["La", 0.9478, 0.1104, 0.6031], ["O", 0.6603, 0.4045, 0.4339], ["O", 0.4381, 0.0105, 0.7111], ["O", 0.1787, 0.481, 0.2572], ["O", 0.7375, 0.9245, 0.0692], ["La", 0.1637, 0.16, 0.3317], ["O", 0.0495, 0.4616, 0.0629], ["La", 0.3236, 0.4534, 0.7206], ["Al", 0.6529, 0.7796, 0.7058], ["O", 0.8396, 0.3899, 0.989], ["O", 0.8439, 0.1564, 0.4376], ["N", 0.1817, 0.6003, 0.6497], ["La", 0.9383, 0.9042, 0.1037], ["O", 0.5371, 0.2619, 0.6047], ["La", 0.4602, 0.0236, 0.3253], ["O", 0.2706, 0.8551, 0.7372], ["Al", 0.7432, 0.9221, 0.9141], ["N", 0.1835, 0.2423, 0.1234], ["O", 0.0853, 0.7301, 0.8126], ["La", 0.7444, 0.8215, 0.4496], ["N", 0.0266, 0.252, 0.9206], ["La", 0.2792, 0.035, 0.5964], ["N", 0.4659, 0.2733, 0.0219], ["N", 0.9058, 0.9588, 0.8882], ["Al", 0.1224, 0.3191, 0.5529], ["O", 0.0518, 0.3121, 0.6846], ["La", 0.6586, 0.5211, 0.2726], ["N", 0.1259, 0.0847, 0.7402], ["La", 0.8957, 0.8414, 0.7191], ["La", 0.7607, 0.087, 0.2671], ["O", 0.4639, 0.9117, 0.1474], ["La", 0.1544, 0.6393, 0.9965], ["O", 0.9449, 0.6636, 0.6341], ["Al", 0.2311, 0.0902, 0.097], ["O", 0.0673, 0.7466, 0.3691], ["O", 0.6715, 0.3512, 0.1307], ["Al", 0.1306, 0.2336, 0.804], ["O", 0.2571, 0.3754, 0.5385], ["N", 0.9691, 0.4941, 0.8166], ["La", 0.5179, 0.0673, 0.0158], ["N", 0.2719, 0.7552, 0.1085], ["O", 0.0391, 0.4, 0.4614], ["O", 0.1016, 0.9786, 0.3608], ["O", 0.5095, 0.4614, 0.7985], ["N", 0.5, 0.7564, 0.7082], ["N", 0.2649, 0.3027, 0.8384], ["Al", 0.1673, 0.3989, 0.1341], ["N", 0.6606, 0.0556, 0.8766], ["N", 0.7281, 0.7775, 0.8477], ["O", 0.772, 0.6499, 0.1608], ["O", 0.5187, 0.6433, 0.113], ["O", 0.6603, 0.5434, 0.9453], ["La", 0.9497, 0.6134, 0.2384], ["La", 0.6286, 0.3652, 0.9239], ["La", 0.2383, 0.8365, 0.3004], ["La", 0.8267, 0.6276, 0.9577], ["N", 0.5706, 0.1472, 0.2164], ["O", 0.7062, 0.6625, 0.6124], ["Al", 0.4212, 0.8735, 0.7706], ["La", 0.8511, 0.3518, 0.4262], ["O", 0.4595, 0.5066, 0.5527], ["Al", 0.2274, 0.7116, 0.7478], ["O", 0.3388, 0.1511, 0.4328], ["Al", 0.0429, 0.6012, 0.7275], ["O", 0.852, 0.4302, 0.2434], ["O", 0.4409, 0.8531, 0.9206], ["O", 0.3551, 0.8924, 0.4588], ["Al", 0.8243, 0.3372, 0.1294], ["La", 0.6211, 0.0862, 0.6814], ["O", 0.5924, 0.6982, 0.3624], ["Al", 0.9842, 0.4001, 0.9414], ["N", 0.8169, 0.2484, 0.7259], ["La", 0.8425, 0.1559, 0.904], ["O", 0.3025, 0.0055, 0.998], ["O", 0.3121, 0.6584, 0.3733], ["O", 0.2831, 0.4504, 0.0492], ["O", 0.3045, 0.6333, 0.8496], ["La", 0.4394, 0.3294, 0.4492], ["O", 0.9483, 0.9108, 0.5355], ["O", 0.1113, 0.1754, 0.5154], ["O", 0.0879, 0.0471, 0.0641], ["La", 0.1533, 0.5675, 0.4532], ["La", 0.6269, 0.4359, 0.632], ["Al", 0.9986, 0.8801, 0.3989], ["N", 0.7164, 0.9069, 0.6311], ["N", 0.8958, 0.1968, 0.1363], ["O", 0.8401, 0.4557, 0.6071], ["La", 0.504, 0.6512, 0.8982], ["O", 0.2788, 0.0393, 0.2268], ["O", 0.478, 0.3996, 0.2554], ["La", 0.4558, 0.7034, 0.5089]]}, "structure_after_r2scan": {"lattice_angstrom": [[12.158, 0.185, -0.071], [0.185, 11.529, -0.234], [-0.071, -0.234, 11.746]], "sites_fractional": [["O", 0.6459, 0.9439, 0.3222], ["Al", 0.8383, 0.6033, 0.5641], ["Al", 0.924, 0.3805, 0.7176], ["Al", 0.3535, 0.8656, 0.0513], ["La", 0.1216, 0.9498, 0.8725], ["O", 0.885, 0.853, 0.2968], ["La", 0.624, 0.799, 0.1628], ["Al", 0.5339, 0.2902, 0.176], ["Al", 0.032, 0.1953, 0.0725], ["La", 0.3696, 0.5706, 0.1926], ["O", 0.8366, 0.6184, 0.417], ["N", 0.9788, 0.7233, 0.0617], ["Al", 0.3582, 0.3428, 0.9505], ["La", 0.9575, 0.1088, 0.5879], ["O", 0.6699, 0.414, 0.443], ["O", 0.4401, 0.0134, 0.7477], ["O", 0.197, 0.4793, 0.2556], ["O", 0.7361, 0.9371, 0.0752], ["La", 0.1742, 0.1675, 0.343], ["O", 0.0551, 0.4679, 0.0715], ["La", 0.3214, 0.4463, 0.7123], ["Al", 0.6507, 0.7814, 0.7087], ["O", 0.8404, 0.4022, 0.9943], ["O", 0.8488, 0.154, 0.4206], ["N", 0.1734, 0.5888, 0.6491], ["La", 0.9346, 0.9144, 0.1066], ["O", 0.5522, 0.2701, 0.619], ["La", 0.4577, 0.0203, 0.3236], ["O", 0.2728, 0.8495, 0.7264], ["Al", 0.7415, 0.938, 0.9213], ["N", 0.1652, 0.2358, 0.144], ["O", 0.0902, 0.7355, 0.8125], ["La", 0.7433, 0.8238, 0.4437], ["N", 0.0322, 0.2572, 0.927], ["La", 0.2852, 0.0455, 0.6106], ["N", 0.4684, 0.2614, 0.0334], ["N", 0.8975, 0.963, 0.8926], ["Al", 0.131, 0.3189, 0.5578], ["O", 0.0646, 0.3229, 0.6894], ["La", 0.6617, 0.5249, 0.2788], ["N", 0.1171, 0.079, 0.7431], ["La", 0.8847, 0.8501, 0.7194], ["La", 0.7401, 0.1027, 0.2578], ["O", 0.4673, 0.9257, 0.1297], ["La", 0.1479, 0.6411, 0.9965], ["O", 0.9423, 0.6687, 0.6426], ["Al", 0.2182, 0.0858, 0.1036], ["O", 0.073, 0.7368, 0.3718], ["O", 0.6729, 0.3336, 0.1313], ["Al", 0.133, 0.2333, 0.8086], ["O", 0.2609, 0.3708, 0.5296], ["N", 0.9705, 0.5024, 0.8253], ["La", 0.4835, 0.0628, 0.9646], ["N", 0.272, 0.7561, 0.1151], ["O", 0.0483, 0.3795, 0.4518], ["O", 0.0875, 0.978, 0.3615], ["O", 0.455, 0.4323, 0.8747], ["N", 0.504, 0.7532, 0.7066], ["N", 0.2725, 0.2874, 0.8297], ["Al", 0.1738, 0.3933, 0.1315], ["N", 0.6616, 0.0794, 0.8795], ["N", 0.7206, 0.7895, 0.853], ["O", 0.7634, 0.6457, 0.1456], ["O", 0.5261, 0.633, 0.0919], ["O", 0.6642, 0.5177, 0.8473], ["La", 0.9394, 0.6257, 0.2307], ["La", 0.6223, 0.3479, 0.9311], ["La", 0.2331, 0.8364, 0.3122], ["La", 0.8135, 0.6258, 0.9447], ["N", 0.5579, 0.1814, 0.2831], ["O", 0.7109, 0.6643, 0.613], ["Al", 0.4145, 0.8642, 0.7708], ["La", 0.8587, 0.3515, 0.4245], ["O", 0.4671, 0.5066, 0.5746], ["Al", 0.2234, 0.7076, 0.7426], ["O", 0.3523, 0.1501, 0.4454], ["Al", 0.042, 0.6029, 0.73], ["O", 0.8475, 0.4322, 0.245], ["O", 0.4262, 0.8432, 0.9199], ["O", 0.3577, 0.8978, 0.4675], ["Al", 0.8228, 0.3373, 0.1276], ["La", 0.6178, 0.0871, 0.6823], ["O", 0.5891, 0.7051, 0.3541], ["Al", 0.9843, 0.4081, 0.9503], ["N", 0.8405, 0.2467, 0.7102], ["La", 0.8532, 0.1642, 0.8924], ["O", 0.2881, 0.0018, 0.9984], ["O", 0.3185, 0.6553, 0.3769], ["O", 0.2823, 0.4432, 0.0452], ["O", 0.3035, 0.6325, 0.8429], ["La", 0.4639, 0.3215, 0.4468], ["O", 0.9347, 0.9058, 0.5296], ["O", 0.1307, 0.1678, 0.5297], ["O", 0.0821, 0.0425, 0.0627], ["La", 0.1638, 0.5558, 0.4432], ["La", 0.6435, 0.4467, 0.6415], ["Al", 0.9951, 0.8709, 0.3965], ["N", 0.7073, 0.908, 0.6301], ["N", 0.889, 0.1928, 0.1259], ["O", 0.8525, 0.4596, 0.6071], ["La", 0.4966, 0.6394, 0.8914], ["O", 0.2731, 0.0307, 0.2304], ["O", 0.4884, 0.4181, 0.2585], ["La", 0.46, 0.7039, 0.5087]]}, "run_times": ["r²SCAN and HSE06 on the channel's crystal in our DFT code (8 atoms): 8 s on 16 vCPUs (Intel Xeon).", "melt, quench and vibrations of the glass with PET-MAD, 6 runs (104 atoms): 1,958 to 2,063 s each on 4 vCPUs (AMD EPYC).", "r²SCAN relaxation of the glass in our DFT code, 6 runs (104 atoms): 198 to 858 s each on 16 vCPUs (AMD EPYC, Intel Xeon).", "levels of the glass in our DFT code, once with HSE06 and twice with dielectric-dependent PBE0, 6 runs (104 atoms): 335 to 653 s each on 16 vCPUs (AMD EPYC, Intel Xeon).", "melt and quench of the insulator on the channel with PET-MAD, 10 runs (282 atoms): 725 to 1,823 s each on 16 vCPUs (AMD EPYC, Intel Xeon).", "r²SCAN relaxation of the stack in our DFT code, 10 runs (378 atoms): 339 to 571 s each on 16 vCPUs (AMD EPYC, Intel Xeon)."]}